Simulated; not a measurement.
{"formula": "Sr8Cu3In4N5", "space_group": "Immm", "property": "surface energy and work function", "of": {"face": "(0 1 1)", "termination": "Sr, with In at 0.20 Å beneath it as cut"}, "method": {"name": "r²SCAN on a slab", "program": "dft", "known_error": "In our r²SCAN tests, work functions were 0.2 eV too low on average and up to 0.7 (37 faces of 16 crystals), and five elements' mean surface energies within 21% of measurement; compounds' are untested."}, "notes": ["The surface stress is rough: in our test on one face of a metal, it went from 0.8 to 1.9 N/m with the mesh and the thickness.", "The cut breaks 11.6 In–In (3.09 to 3.12 Å) and 4.6 Sr–N (2.52 Å) bonds per nm², besides 4.6 Sr–In (4.00 Å) contacts, for the two new faces together.", "The slab is bare and stoichiometric. A learned potential (PET-OMat) chose its cut and starting positions, from which r²SCAN relaxed it. A reconstruction may have been missed, and no other thickness was tried."], "caution": "Some of these results are doubtful; see the notes after them.", "structure": {"cell": {"a": 3.819, "b": 12.393, "c": 18.948}, "sites": [["Sr", "8l", 0, 0.3482, 0.4019], ["Sr", "8l", 0, 0.352, 0.2109], ["Cu", "2a", 0, 0, 0], ["Cu", "4i", 0, 0, 0.1924], ["In", "4g", 0, 0.35, 0], ["In", "4i", 0, 0, 0.4177], ["N", "2b", 0, 0.5, 0.5], ["N", "8l", 0, 0.1506, 0.1944]], "relaxed_in": "r²SCAN", "starting_structure": "a measured one from the Crystallography Open Database", "slab": {"atoms": 20, "thickness_A": 10.4, "surface_cell": {"a": 3.82, "b": 11.48, "gamma": 80.4}}}, "values": {"surface_energy_J_per_m2": 0.71, "work_function_eV": 2.94, "tensile_surface_stress_averaged_over_directions_N_per_m": 1.0, "outer_atoms_move_out_from_slab_middle_A": {"Sr": 0.04}}, "ground_state": {"method": "r²SCAN", "program": "dft", "energy_above_hull_meV_per_atom": 0, "magnetic_order": "none"}, "notes_on_the_results": {"notes": ["Those differ slightly, which adds to the error of any difference between the runs, and can by itself fail a check.", "The final run, on a finer mesh than the relaxation's, leaves forces of up to 0.08 eV/Å, so the moves are rough."]}, "run_times": {"this_property": ["The learned potential PET-OMat, first guess at the structure, which DFT may not use (20 atoms): 9 s on 4 vCPUs (AMD EPYC).", "The learned potential PET-OMat, screening and relaxations of candidate slabs, 4 runs: from 32 s (at most 112 atoms, 1 face) to 4.7 min (at most 112 atoms, 15 faces) on 16 vCPUs (Intel Xeon), summing to 7.8 min.", "r²SCAN relaxation in a fixed cell, 4 runs (cell with vacuum): from 37 s (20 atoms, 40 k-points, 4 steps) to 2.5 min (80 atoms, 15 k-points, 6 steps) on 16 vCPUs (AMD EPYC), summing to 5.3 min.", "r²SCAN single point (40 atoms, 45 k-points, cell with vacuum): 90 s on 16 vCPUs (AMD EPYC).", "r²SCAN single point, 7 runs: from 40 s (20 atoms, 75 k-points, cell with vacuum) to 3.5 min (80 atoms, 40 k-points, cell with vacuum) on 16 vCPUs (AMD EPYC), summing to 13 min.", "Together these used 7.3 vCPU-hours.", "These runs were for 4 cuts of its faces together."]}}